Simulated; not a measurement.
{"material": "amorphous SiO₂/largely crystalline HfO₂ with an oxide layer of La, at 10.9×10¹⁴ cations/cm²", "family": "thinner and thicker dipole layers between amorphous silica and largely crystalline hafnia", "design": {"dopant": "La", "codopant": null, "share": 50, "cations": 12}, "added_cations_1e14_per_cm2": {"La": 10.88}, "method": "Learned potentials made this structure. NEP89 quenched the two films, and PET-MAD relaxed them, and then, with every mass set to 25 u, melted the middle of the stack at 5000 K, held it at 3200 K for 4.5 ps, cooled it to 1400 K in 9 ps and then to 100 K, and relaxed it. r²SCAN in our DFT code at 500 eV (PAW, Γ point, dipole correction) then relaxed it for up to 12 steps, towards 0.12 eV/Å. Atoms tagged 0 stayed where the potentials put them, and those tagged 2 moved as one body. The undoped stacks' and crystalline oxides' values were calculated beforehand in our DFT code, with the same PAW files. A threshold shift is the vacuum step of a blank, which is the same stack with a layer of HfO₂, less this stack's. The blank's layer has as many cations as this one. What HSE06 adds to the blank is taken from a blank with eight. No cell was tested for whether bonds still join the silica to the hafnia.", "check_against_measurements": {"summary": "At these doses this method failed its check, on La, Al and Y. With 4 cations their shifts from the blank were 0.165 V off (root mean square), where predicting no shift gives 0.166, and with 12 they were 0.37 V off, against 0.29. From the stack with no layer, which wasn't the check's zero, they were 0.05 and 0.20 V off. At both doses the three came out in the measured order, and differences between them were 0.04 and 0.31 V off, against 0.26 and 0.47 for predicting none. The measured values were interpolated or scaled from other doses. The other elements, and the gap, thickness and energy, are unchecked.", "properties": {}}, "limits": "There is no silicon channel, gate metal or fixed charge, and the layer was put at the interface by hand. The potentials have no explicit long-range electrostatics. PET-MAD's energies favour large dipoles more than r²SCAN's do, so it probably exaggerates differences between layers. The slab's free faces can set its gap. The melt's height is fixed by an assumed volume for each oxide, which the added thickness mostly repeats.", "zero_of_the_shifts": "The blank only adds HfO₂ to HfO₂, which should shift nothing, yet its vacuum step lies 0.41 ± 0.05 V from that of the stack with no layer, for an unknown cause. So the zero of these shifts is unsure by about that much, and those from the blank were mostly more negative than the measured ones.", "cells": 128, "threshold_shift_V": {"mean": -0.911, "standard_error": 0.063}, "added_thickness_angstrom": {"mean": 4.368, "standard_error": 0.022}, "slab_gap_r2SCAN_plus_HSE06_opening_eV": {"mean": 4.9, "standard_error": 0.043}, "energy_per_cation_from_crystalline_oxide_eV": {"mean": -0.445, "standard_error": 0.02}, "single_cells_shifts_V": [-1.6, -0.92, -0.81, 0.72, -1.73, -0.23, 0.01, -1.36, -0.69, -0.65, -1.54, -0.47, -0.64, -0.35, 0.24, -1.68, -0.22, -0.19, -1.17, -0.55, -0.68, -0.96, -0.7, -1.14, -0.91, -1.01, -2.35, -1.05, -2.65, -1.47, -1.85, -1.11, -1.26, -0.95, -0.86, -1.05, -0.79, -0.44, -1.86, -1.8, -0.11, -1.46, -0.3, -2.44, -0.5, -1.42, 0.28, -0.87, -1.48, -0.27, -0.04, -1.58, -1.8, 0.26, -1.23, -1.03, 0.78, -0.71, -1.21, -0.27, -0.46, -0.04, -0.67, -2.05, -1.16, -1.34, -1.91, -1.11, -0.89, 0.5, -1.02, -1.42, 0.38, -1.16, -1.27, -1.37, -0.65, 0.43, -0.58, -1.5, 0.23, -1.5, -0.31, -1.46, -0.81, -1.75, -0.32, -1.74, -0.67, -0.95, -0.17, -1.74, -1.57, -1.18, -1.26, -0.74, -0.76, -1.43, -0.89, -0.18, -1.69, -2.32, -1.69, -1.05, -2.12, -2.2, 0.04, -1.09, -0.39, -0.85, -0.68, -0.95, -0.82, -1.76, -0.12, -0.89, -0.03, -1.15, -0.54, -0.74, -1.45, -0.33, -0.75, -0.56, -0.73, -2.08, 0.47, 0.47], "report": "Means over 128 cells, each ± its standard error. Learned potentials melted, quenched and relaxed them, and r²SCAN relaxed their middles further.\nThreshold shift from the blank: −0.91 ± 0.06 V. Single cells scatter by 0.71 V, with quartiles of −1.44, −0.90 and −0.46 V.\nThat is a dipole of −0.22 ± 0.02 D for each added cation, counted positive where the hafnia's side is positive.\nFrom the stack with no layer, the shift would be −0.50 ± 0.07 V. At this dose that zero came nearer the measurements, on the three elements that were compared.\nFormal ionic charges on the same atoms, with no electronic screening, would give −2.08 ± 0.34 V from the blank.\nIn 4 of the cells, HSE06 at fixed atoms moves the shift by −0.06 ± 0.01 V. That isn't included.\nMeasured with La alone, in other stacks: −55 mV for each 10¹⁴/cm² (Suarez-Segovia et al., IEEE Electron Device Letters), and −0.35 V from a cap of unknown dose (Sato et al., VLSI Symposium 2008).\nLa: effective coordination number 5.4, with La–O bonds of 2.43 Å. Of its oxygens, 44% also bind Si and 51% Hf. Its depths have a standard deviation of 2.5 Å.\nAgainst the stack with no layer, Si–O–Si bridges change by −3.7 ± 0.2 a cell, and oxygens on just one Si by +7.4 ± 0.4. Against the blank, whose HfO₂ itself opens about two bridges, they change by −1.3 ± 0.2 and +2.6 ± 0.4.\nThickness added to the stack with no layer: +4.37 ± 0.02 Å. The melt was held 4.52 Å taller, by an assumed 41.5 Å³ for each added cation with its oxygen, so this thickness mostly repeats an input.\nGap of the whole slab: 4.90 ± 0.04 eV, against 5.10 in the blank. It is r²SCAN's mean of 3.92 eV, plus the 0.98 eV that HSE06 adds in 4 of the cells.\nIn r²SCAN the highest filled state lies 93% on O, with 23% in the two unmelted outer layers. In r²SCAN the lowest empty state lies 43% on O, 27% on La, 24% on Hf, 5% on Si, with 40% in the two unmelted outer layers. A state's shares are as our DFT code divides it among the atoms, and another division would give other shares.\nEnergy to take in a cation from La₂O₃ (space group 164, relaxed in r²SCAN in VASP): −0.45 ± 0.02 eV. It includes what the fast quench leaves in the glass.\nThe blank's layer has as many cations as this one. What HSE06 adds to the blank is taken from a blank with eight. No cell was tested for whether bonds still join the silica to the hafnia.\nr²SCAN's root mean square force on the melted atoms was 0.19 eV/Å before it relaxed them. The largest force left in a cell has a median of 0.11 eV/Å, and is at most 6.48.", "run_times": ["melt and quench of 2 cells with the learned potential PET-MAD, 64 runs (174 atoms): 2,395 to 6,739 s each on 4 vCPUs (AMD EPYC, Intel Xeon).", "r²SCAN relaxation in our DFT code, 128 runs (174 atoms): 139 to 1,175 s each on 16 vCPUs (AMD EPYC, Intel Xeon).", "HSE06 single point in our DFT code, 4 runs (174 atoms): 492 to 1,382 s each on 16 vCPUs (AMD EPYC, Intel Xeon)."]}